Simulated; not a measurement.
{"formula": "BaAu4Ge12", "space_group": "Im-3", "property": "Mössbauer parameters", "of": {"nucleus": "197Au"}, "method": {"name": "r²SCAN", "program": "dft", "known_error": "Those of linear gold(I) were 11 to 38% too small, and those of square-planar gold(III) up to 1.9 mm/s off, most of all where the measured one is near zero."}, "notes": ["Spin–orbit coupling is left out, which can move the gradients at and beside Au. In our tests it moved some heavy elements' by next to nothing, and Bi's in Bi₂Se₃ by over half.", "The line was fitted to shifts from −1.47 to +2.45 mm/s, so one outside that range may be further off."], "values": {"sites": {"Au": {"isomer_shift_mm_per_s": null, "quadrupole_splitting_mm_per_s": 1.12, "Vzz_1e21_V_per_m2": 10.5, "asymmetry": 0, "Vzz_axis": "along ⟨111⟩"}}}, "structure": {"cell": {"a": 8.849}, "sites": [["Ba", "2a", 0, 0, 0], ["Au", "8c", 0.25, 0.25, 0.25], ["Ge", "24g", 0, 0.1469, 0.3608]], "relaxed_in": "r²SCAN", "starting_structure": "a calculated one from the Alexandria database"}, "ground_state": {"method": "r²SCAN", "program": "dft", "energy_above_hull_meV_per_atom": 58, "magnetic_order": "none"}, "notes_on_the_results": {"notes": ["The parameters are for atoms at rest. Velocities are for the γ ray of 77.3 keV. The splitting has the sign of eQVzz, for the ground level's tabulated quadrupole moment Q of +547 mb (Stone, IAEA, INDC(NDS)-0833, 2021).", "At Au the isomer shift comes out as +3.71 mm/s.", "At Au, a coarser mesh of k-points changes the quadrupole splitting by 0.10 mm/s.", "By Löwdin's projections in the DFT code, Au's d orbitals hold 9.43 electrons, and dxy + dx²−y² − (dxz + dyz)/2 − dz² is −0.06, with z along the axis of Vzz. These counts move charge from anions to cations, so they compare only between sites with like neighbours, and to about 0.03 electron. A positive imbalance makes Vzz more positive, but uneven p orbitals, which aren't counted, often outweigh it.", "The isomer shift is against a source in Pt, from the density at the nucleus by a straight line that is fitted to the measured shifts of 12 sites. It misses those by nearly a fifth of their range, so the shift isn't given as a value."]}, "run_times": {"this_property": ["r²SCAN single point with electric field gradients (17 atoms, 500 k-points): 66 s on 4 vCPUs (Intel Xeon).", "r²SCAN single point with electric field gradients on a coarser k-mesh as a check (17 atoms, 256 k-points): 23 s on 4 vCPUs (Intel Xeon).", "r²SCAN single point (17 atoms, 256 k-points): 40 s on 4 vCPUs (Intel Xeon).", "Together these used 8.6 vCPU-minutes."]}}